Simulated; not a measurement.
{"formula": "KLiPdF6", "space_group": "P312", "property": "refractive index and optical absorption", "method": {"name": "r²SCAN by independent particles, moved to HSE06's gap, without excitons, local fields, phonons or spin–orbit coupling", "program": "dft", "known_error": "In our tests on 54 crystals with direct gaps over 1.2 eV, it missed the refractive index measured below the gap by 3% on average, while Abbe numbers were about a quarter too high, and absorption near the edge was often only half the measured."}, "notes": ["If this gap lies between the filled and the empty d levels of Pd, excitations within that shell can absorb light far below it.", "The onsets share the error of HSE06's gap. We have no test on such crystals, and in our tests on nine compounds of Pd, Pt or Ir without moments, none an oxide, fluoride or chloride, HSE06 missed the measured gap by 0.3 eV on average, either way.", "Coordinates of k are in the reciprocal axes of the conventional cell.", "The remaining notes are on the crystal's structure and ground state.", "In our tests on compounds of Rh, Ir, Pd, Pt or Au with oxygen or a halogen, the gap in r²SCAN was typically 30 to 50% narrower than HSE06's, which may itself be too wide."], "caution": "Some of these results are doubtful; see the notes after them.", "values": {"refractive_index_at_long_wavelengths": 1.57, "electronic_permittivity": 2.45, "refractive_index_at_589_nm": 1.59, "refractive_index_at_589_nm_by_polarisation": {"across c": 1.6, "along c": 1.57}, "birefringence_at_long_wavelengths": 0.027, "birefringence_at_589_nm": 0.031, "abbe_number": 31, "onset_of_direct_absorption_at_1_per_μm_eV": 4.66, "onset_above_band_gap_eV": 0.04, "onset_of_direct_absorption_at_10_per_μm_eV": 4.76, "direct_absorption_at_589_nm_per_μm": 0, "efficiency_of_an_ideal_solar_cell_0.5_μm_thick_by_direct_absorption_percent": 0.0}, "structure": {"cell": {"a": 5.183, "c": 5.829}, "sites": [["K", "1a", 0, 0, 0], ["Li", "1d", "1/3", "2/3", 0.5], ["Pd", "1f", "2/3", "1/3", 0.5], ["F", "6l", 0.3709, 0.0174, 0.6845]], "relaxed_in": "r²SCAN", "starting_structure": "a calculated one from the Alexandria database"}, "ground_state": {"method": "r²SCAN", "program": "dft", "energy_above_hull_meV_per_atom": 15, "magnetic_order": "none"}, "notes_on_the_results": {"notes": ["Every transition is moved up by 1.80 eV, which makes the least direct gap 4.66 eV, as in HSE06. The band gap in HSE06 is 4.62 eV, and without phonons nothing is absorbed between the two.", "The transition across r²SCAN's least direct gap, at a point near k = (0.56, −0.28, 0.15), is forbidden or nearly so: its Kane energy 2|p|²/m is under 0.01 eV. The first transition at that point whose mean Kane energy is 1 eV or more lies 2.90 eV higher.", "Up to 12 eV, the mean ε₂, smoothed by 0.1 eV, has peaks of 0.54 at 4.8 eV, 5.5 at 6.7 eV, 11 at 7.7 eV and 0.21 at 9.2 eV.", "Spin–orbit coupling, which is left out, narrows the band gap by 0.06 eV, and may move the onsets by as much."]}, "run_times": {"this_property": ["HSE06 single point with band energies (9 atoms, 81 k-points, bands at 6 k-points): 27 s on 16 vCPUs (Intel Xeon).", "r²SCAN single point with independent-particle optics (9 atoms, 150 k-points, 75-point k-mesh for the optics, 70 bands, k·p interpolation between the k-points): 30 s on 4 vCPUs (Intel Xeon).", "r²SCAN single point with independent-particle optics (9 atoms, 150 k-points, 1 k-point for the optics, 21 empty bands): 13 s on 4 vCPUs (Intel Xeon).", "Together these used 10 vCPU-minutes."]}}